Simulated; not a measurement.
{"material": "amorphous As₁₅Ge₁₄Se₆₆Te₅", "family": "infrared chalcogenide glasses", "design": {"base": "Se", "second": "Te", "second_percent": 5, "third": "As", "third_percent": 15, "fourth": "Ge", "fourth_percent": 14}, "nominal_atomic_percent": {"As": 15.0, "Ge": 14.0, "Se": 66.0, "Te": 5.0}, "method": "One cell of this glass, which learned potentials quenched from the melt and DFT then relaxed. One cell's values scatter about the glass's. The melts were cooled under a load, which was chosen to bring six trial glasses near their measured densities. So fast a quench leaves more disorder than a real glass has, and the composition may really crystallise or unmix. VASP then calculated the cells in r²SCAN+rVV10 at one k-point, without spin. A cell counts as relaxed if no force is over 0.15 eV/Å. A learned potential proposes how the ions follow a strain or a field, and directions in which it slides are pinned. That can leave one cell's modulus a fifth too high. The moduli are Voigt's averages, an upper bound. Neighbours are counted within 0.4 Å of the sum of their covalent radii but not across four-membered rings, and their means are over the atoms. The mean bond length averages each kind of bond's median. The formation energy is from the elements' crystals and molecules, whose runs had their own cutoff and k-meshes, with no correction. The electrons' responses are plain r²SCAN's. The spectrum is of independent electrons on a finer mesh, with the empty bands raised by HSE06's shift. Tauc's line is fitted where α is 100,000 to 400,000 per cm. The index is at 1550 nm, from that spectrum alone. The index leaves out the defects' absorption, below the Tauc gap or under 0.25 eV in r²SCAN. A nearly gapless cell's index can be a fifth from the others'.", "check_against_measurements": {"summary": "Against measurements on chalcogenide films and glasses, this method's mean error, and its root-mean-square error in a change, were: density 3% low and 4% (32 cases, and 1 with no value); Young's modulus 14% low and 20% (32 cases); index 7% high and 11% (18 cases); dielectric constant κ 4% high and 24% (8 cases, and 2 with no value); Tauc gap 22% low and 29% (27 cases). Over amorphous materials of all sorts, they were 1% high and 2% for 50 bond lengths, and 1% high and 13% for 53 coordination numbers. Between like materials the Tauc gap did no better than predicting no change. There were too few cases to judge dielectric constant κ. No formation energy or thermal conductivity was compared.", "properties": {"density": {"bar": "met", "least_change_taken_as_resolved": "10%"}, "Young's modulus": {"bar": "missed, with an error in a change of 20%, against a bar of 13% and 44% for predicting no change", "least_change_taken_as_resolved": "22%"}, "refractive index": {"bar": "missed, with an error in a change of 11%, against a bar of 3.5% and 22% for predicting no change", "least_change_taken_as_resolved": "13%"}, "mean bond length": {"bar": "missed, with an error in a change of 2.7% among films, against a bar of 2% and 22% for predicting no change", "least_change_taken_as_resolved": "4%"}, "mean coordination number": {"bar": "missed, with an error in a change of 13% (15% among films), against a bar of 10% and 69% for predicting no change", "least_change_taken_as_resolved": "17%"}}, "failed": {"Tauc gap, between like materials": "an error in a change of 29%, against a bar of 9% and 24% for predicting no change"}}, "atoms_in_the_cell": {"As": 14, "Ge": 14, "Se": 64, "Te": 5}, "density_g_per_cm3": 4.265, "youngs_modulus_gpa": 13.349, "mean_coordination": 2.433, "mean_bond_length_angstrom": 2.412, "formation_energy_ev_per_atom": -0.083, "static_dielectric_constant": 8.656, "refractive_index": 2.621, "tauc_gap_ev": 1.674, "bulk_modulus_gpa": 11.049, "shear_modulus_gpa": 5.14, "electronic_dielectric_constant": 6.639, "hse06_gap_between_levels_at_gamma_ev": 1.834, "failures": [], "structure_from_the_learned_potential": {"cubic_cell_side_angstrom": 14.449, "positions_angstrom": {"As": [[1.531, 2.292, 4.067], [3.379, 1.273, 13.728], [8.335, 9.578, 10.71], [3.776, 10.122, 12.288], [1.866, 12.806, 6.5], [13.665, 12.419, 10.093], [5.378, 4.177, 9.474], [10.189, 7.353, 7.747], [4.237, 8.417, 4.423], [8.424, 5.985, 4.965], [11.864, 12.253, 3.058], [13.424, 0.073, 0.833], [13.202, 9.402, 4.003], [11.773, 9.954, 11.401]], "Ge": [[3.323, 6.913, 11.997], [1.519, 7.581, 6.738], [5.942, 13.359, 8.905], [8.858, 12.356, 1.323], [10.09, 5.913, 0.097], [13.301, 5.602, 8.539], [6.993, 3.455, 3.843], [1.382, 4.025, 6.707], [9.822, 8.777, 2.053], [3.358, 13.836, 11.204], [0.114, 5.172, 11.937], [4.543, 1.742, 2.245], [13.101, 3.737, 14.256], [7.476, 1.93, 10.349]], "Se": [[7.147, 3.032, 8.282], [10.249, 9.351, 14.234], [11.79, 7.55, 14.071], [0.502, 10.889, 7.132], [1.801, 12.608, 4.104], [13.651, 7.023, 6.673], [9.095, 3.609, 4.898], [9.83, 11.393, 11.219], [3.631, 11.444, 14.282], [7.447, 12.054, 13.895], [5.764, 10.774, 0.568], [7.665, 14.012, 10.396], [5.675, 2.949, 11.511], [1.568, 0.477, 12.29], [1.842, 8.165, 4.487], [5.448, 11.049, 9.367], [13.424, 11.552, 12.343], [11.982, 13.967, 10.89], [10.868, 12.714, 0.0], [7.058, 3.889, 1.467], [12.593, 10.44, 9.202], [11.383, 7.86, 3.566], [5.069, 14.292, 12.757], [6.373, 6.294, 10.219], [7.501, 10.185, 8.515], [13.192, 3.233, 11.918], [0.17, 4.203, 4.686], [4.441, 7.589, 9.985], [11.043, 3.898, 0.962], [3.104, 0.052, 1.427], [9.506, 4.779, 11.099], [3.804, 9.291, 2.224], [2.029, 9.4, 8.178], [0.053, 2.246, 1.002], [14.373, 3.493, 8.508], [3.98, 0.248, 9.061], [6.293, 1.852, 0.614], [2.758, 2.184, 6.197], [4.127, 12.149, 3.865], [13.372, 10.626, 1.972], [8.621, 10.587, 2.947], [8.122, 14.138, 2.699], [2.682, 11.607, 10.691], [12.214, 11.243, 5.24], [5.033, 6.874, 13.669], [9.923, 7.825, 10.135], [7.989, 6.571, 7.255], [13.287, 14.227, 3.212], [12.424, 13.775, 7.133], [4.716, 10.553, 5.458], [11.019, 5.103, 8.136], [9.572, 2.43, 11.388], [11.13, 0.609, 0.234], [8.552, 6.764, 1.737], [6.575, 13.599, 6.649], [2.425, 4.706, 11.692], [14.266, 5.807, 14.227], [2.863, 5.752, 7.379], [8.362, 5.612, 12.956], [5.763, 1.468, 4.289], [13.844, 6.891, 10.464], [0.262, 0.15, 6.874], [1.808, 8.687, 12.412], [6.071, 5.459, 4.706]], "Te": [[8.864, 12.424, 6.502], [11.392, 0.914, 8.806], [3.128, 3.849, 2.632], [9.816, 14.239, 4.623], [3.485, 6.93, 1.229]]}}, "structure_relaxed_by_dft": {"cubic_cell_side_angstrom": 14.456, "positions_angstrom": {"As": [[1.831, 2.575, 4.024], [3.369, 1.288, 13.741], [8.259, 9.387, 10.747], [3.791, 10.091, 12.299], [2.073, 13.005, 6.45], [13.483, 12.535, 9.964], [5.58, 4.187, 9.318], [9.963, 7.243, 7.813], [4.059, 8.37, 4.529], [8.375, 5.97, 5.024], [11.795, 12.468, 3.184], [13.58, 0.051, 0.994], [13.091, 9.542, 4.136], [11.825, 9.897, 11.178]], "Ge": [[3.318, 6.755, 11.998], [1.274, 7.885, 6.71], [5.932, 13.233, 8.915], [8.949, 12.357, 1.371], [10.165, 5.855, 0.192], [13.202, 5.666, 8.447], [6.986, 3.37, 3.8], [1.485, 4.334, 6.669], [9.869, 8.765, 2.069], [3.335, 13.798, 11.206], [0.081, 5.124, 11.787], [4.608, 1.648, 2.184], [13.211, 3.707, 14.25], [7.446, 1.769, 10.384]], "Se": [[7.408, 2.941, 8.331], [10.22, 9.288, 14.233], [11.786, 7.515, 14.025], [0.522, 11.305, 7.252], [1.937, 12.638, 4.063], [13.463, 7.141, 6.61], [9.059, 3.598, 4.905], [9.753, 11.155, 11.393], [3.729, 11.366, 14.344], [7.514, 12.051, 13.95], [5.879, 10.623, 0.488], [7.692, 13.865, 10.38], [5.484, 2.766, 11.27], [1.578, 0.517, 12.266], [1.643, 8.591, 4.494], [5.456, 10.92, 9.394], [13.358, 11.511, 12.172], [11.87, 14.066, 10.869], [10.934, 12.722, 14.429], [7.171, 3.704, 1.414], [12.336, 10.611, 8.942], [11.432, 7.862, 3.592], [5.048, 14.296, 12.749], [6.587, 6.115, 10.46], [7.464, 10.003, 8.524], [13.176, 3.176, 11.912], [0.401, 4.467, 4.568], [4.723, 7.507, 10.211], [11.242, 3.912, 1.091], [3.071, 0.009, 1.41], [9.499, 4.581, 11.255], [3.899, 9.224, 2.278], [1.828, 9.618, 8.229], [0.215, 2.244, 0.987], [14.382, 3.611, 8.335], [3.94, 0.082, 9.022], [6.395, 1.661, 0.581], [3.051, 2.65, 6.176], [4.255, 12.145, 3.886], [13.225, 10.728, 2.088], [8.694, 10.591, 2.993], [8.219, 14.168, 2.733], [2.6, 11.577, 10.798], [11.988, 11.374, 5.328], [4.534, 6.347, 14.041], [9.916, 7.67, 10.195], [7.767, 6.383, 7.317], [13.354, 14.344, 3.395], [12.696, 14.06, 7.128], [4.76, 10.486, 5.476], [10.93, 5.031, 8.127], [9.446, 2.248, 11.626], [11.304, 0.573, 0.308], [8.637, 6.701, 1.837], [6.515, 13.447, 6.65], [2.34, 4.694, 11.247], [14.408, 5.772, 14.092], [2.744, 6.192, 7.433], [8.406, 5.533, 13.091], [5.739, 1.389, 4.289], [13.654, 6.882, 10.442], [0.558, 0.405, 6.839], [1.842, 8.604, 12.188], [6.059, 5.437, 4.506]], "Te": [[8.854, 12.364, 6.498], [11.498, 1.084, 8.781], [3.425, 3.941, 2.405], [9.794, 14.282, 4.772], [2.772, 7.215, 1.209]]}}, "run_times": ["melt and quench on a learned NEP in LAMMPS, and an anneal on PET-MAD-S 1.6, 6 runs (97 to 103 atoms): 938 to 1,244 s each on 4 vCPUs (AMD EPYC).", "r²SCAN+rVV10 relaxation in VASP, 6 runs (97 to 103 atoms): 476 to 2,298 s each on 16 vCPUs (AMD EPYC).", "r²SCAN response to a field in VASP, 3 runs (97 to 103 atoms): 2,195 to 3,531 s each on 16 vCPUs (AMD EPYC).", "r²SCAN+rVV10 force constants in VASP, 3 runs (97 to 103 atoms): 457 to 668 s each on 16 vCPUs (AMD EPYC).", "r²SCAN+rVV10 elastic constants in VASP, 5 runs (97 to 103 atoms): 773 to 1,505 s each on 16 vCPUs (AMD EPYC, Intel Xeon).", "HSE06 levels in VASP, 4 runs (97 to 103 atoms): 160 to 1,700 s each on 16 vCPUs (AMD EPYC).", "r²SCAN optical spectrum in VASP, 4 runs (97 to 103 atoms): 467 to 1,348 s each on 16 vCPUs (AMD EPYC, Intel Xeon).", "r²SCAN response to a field in VASP, with no result: 141 s on 16 vCPUs (AMD EPYC).", "r²SCAN+rVV10 elastic constants in VASP, with no result: 1,362 s on 16 vCPUs (AMD EPYC)."]}